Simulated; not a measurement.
{"formula": "Rb2AgCdF6", "space_group": "I4/mmm", "property": "relaxed structure and formation energy", "method": {"name": "r²SCAN", "program": "dft", "known_error": "On oxides and halides in our tests, it missed measured formation enthalpies by 0.07 eV per atom and volumes by 1% on average. Its competing phases and elements may have used any of our builds. Put on one zero, their energies agreed within 0.13 meV per atom in nine of ten, but about one magnetic run in fifty ended in another state."}, "notes": ["A learned potential took the relaxation's first steps, and DFT finished it. No distortion of lower symmetry was looked for, except any that an order of spins or orbitals brings, so the crystal may be unstable against one.", "The hull is built from a list of measured and predicted phases of these elements, in the same method. Most of those were relaxed by a learned potential and then loosely by DFT, which in a few left the potential's cell as it was.", "In our tests the cohesive energies of 22 transition metals missed by 0.4 eV per atom on average, and a compound carries its elements' errors in proportion.", "A label such as F1 counts that element's sites, in the structure's order.", "The formation energy is relative to bcc Rb, fcc Ag, hcp Cd and F₂ molecules.", "Our list of phases has no other structure of this formula, so none was compared.", "Its gap is called direct or indirect in the zone of the magnetic cell, which is twice as large as the crystal's primitive cell and folds its bands.", "r²SCAN can choose the wrong magnetic order, or give one to a crystal that really has none."], "caution": "Some of these results are doubtful; see the notes after them.", "structure": {"cell": {"a": 6.117, "c": 9.185}, "sites": [["Rb", "4d", 0, 0.5, 0.25], ["Ag", "2a", 0, 0, 0], ["Cd", "2b", 0, 0, 0.5], ["F", "4e", 0, 0, 0.2659], ["F", "8h", 0.2432, 0.2432, 0]], "relaxed_in": "r²SCAN", "before_relaxation": {"source": "a calculated one from the Alexandria database", "space_group": "I4/mmm", "cell": {"a": 6.251, "c": 9.32}, "sites": [["Rb", "4d", 0, 0.5, 0.25], ["Ag", "2a", 0, 0, 0], ["Cd", "2b", 0, 0, 0.5], ["F", "4e", 0, 0, 0.2664], ["F", "8h", 0.2438, 0.2438, 0]]}}, "values": {"formation_energy_eV_per_atom": -2.363, "energy_above_hull_meV_per_atom": 26, "cohesive_energy_eV_per_atom": 3.43, "band_gap_eV": 0.6, "gap_is_direct": false, "least_direct_gap_eV": 0.86, "density_g_per_cm3": 4.88, "volume_Å3_per_atom": 17.18, "magnetic_order": "antiferromagnetic", "kind_of_order_is_decided_in_this_method": true, "net_moment_μB_per_formula_unit": 0.0, "dimensions_of_bonding": 3, "is_polar": false, "nearest_neighbours_Å": {"Ag–F": 2.1, "Cd–F": 2.15, "Rb–F": 3.06}, "neighbours": {"Rb": "12 F (4 at 3.06 and 8 at 3.15 Å) [RbF₁₂ cuboctahedron]", "Ag": "6 F (4 at 2.10 and 2 at 2.44 Å) [AgF₆ octahedron, uneven bonds]", "Cd": "6 F (2 at 2.15 and 4 at 2.22 Å) [CdF₆ octahedron]", "F1": "1 Cd at 2.15 Å, 1 Ag at 2.44 Å (Cd–F–Ag 180°) and 4 Rb at 3.06 Å", "F2": "1 Ag at 2.10 Å, 1 Cd at 2.22 Å (Ag–F–Cd 180°) and 4 Rb at 3.15 Å"}, "shortest_distances_of_other_pairs_Å": {"Rb–Ag": 3.82, "Rb–Cd": 3.82}, "lowest_mixture_of_other_formulas": [{"formula": "RbAgF3", "space_group": "I4/mcm", "share_of_atoms": 0.5, "formation_energy_eV_per_atom": -2.067, "structure_is_from": "the Materials Project"}, {"formula": "RbCdF3", "space_group": "Pm-3m", "share_of_atoms": 0.5, "formation_energy_eV_per_atom": -2.712, "structure_is_from": "the Materials Project"}], "energy_above_that_mixture_meV_per_atom": 26}, "notes_on_the_results": {"notes": ["Through its 6 F, Ag shares corners with 6 Cd. Through its 6 F, Cd shares corners with 6 Ag. That count leaves out Rb.", "Without a U, the gap in r²SCAN of a compound with moments on an open d shell can be several times too narrow."]}, "run_times": {"relaxation_and_ground_state": ["The learned potential PET-MAD, first guess at the structure, which DFT may not use (10 atoms): 12 s on 4 vCPUs (Intel Xeon).", "r²SCAN single point, 9 runs: from 3 s (10 atoms, 75 k-points, light settings) to 17 s (20 atoms, 32 k-points, spin-polarised, light settings) on 4 vCPUs, summing to 84 s.", "r²SCAN single point (20 atoms, 108 k-points, spin-polarised): 9 s on 16 vCPUs (Intel Xeon).", "r²SCAN relaxation, 2 runs (spin-polarised): 9 s (10 atoms, 5×5×5 k-mesh, 6 steps) and 16 s (20 atoms, 108 k-points, 4 steps) on 16 vCPUs (Intel Xeon).", "r²SCAN single point with band energies, 3 runs (20 atoms, 108 k-points, spin-polarised): from 18 s (bands at 41 k-points) to 25 s (bands at 101 k-points) on 16 vCPUs, summing to 61 s.", "Together these used 32 vCPU-minutes."]}}